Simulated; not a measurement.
{"formula": "CaNbF6", "space_group": "P-1", "property": "electronic permittivity and Born charges", "method": {"name": "HSE06 perturbation theory, with the ions held, on the structure from r²SCAN, in its magnetic order", "program": "dft", "known_error": "In our tests of HSE06 on 15 magnetic insulators, beside four in which it gave no value or didn't finish, the electronic permittivity was typically 6% from the measured one, and no crystal's mean error was much over 10%, except in two compounds of Eu, whose values were 20 and 51% too high, but no tested crystal had a moment on a 4d or 5d metal."}, "notes": ["The indices and the reflectance, at normal incidence, hold well below the gap and above the vibrations, and the polarisability is by Clausius and Mossotti's relation. A single permittivity is a mean over directions, and the single index and the reflectance follow from the mean electronic permittivity. The principal indices are listed lowest first, and the birefringence is their spread.", "Tensors have x along a and y in the plane of a and b, and a Born tensor is that of the atom at its site's listed position, with a row for each direction of the field. An element's sites are numbered in the structure's order.", "The structure's stability wasn't tested in HSE06.", "The remaining notes are on the crystal's structure and ground state.", "The crystal's structure is within 0.1 Å of space group C2/m.", "r²SCAN can choose the wrong magnetic order, or give one to a crystal that really has none."], "caution": "Some of these results are doubtful; see the notes after them.", "structure": {"cell": {"a": 5.858, "b": 5.866, "c": 5.868, "alpha": 62.59, "beta": 62.58, "gamma": 62.62}, "sites": [["Ca", "1a", 0, 0, 0], ["Nb", "1h", 0.5, 0.5, 0.5], ["F", "2i", 0.2578, 0.7441, 0.2747], ["F", "2i", 0.2614, 0.2718, 0.7525], ["F", "2i", 0.2731, 0.7369, 0.7321]], "relaxed_in": "r²SCAN", "starting_structure": "a guess, made by putting other elements into another crystal's structure, and relaxing or resizing it with learned potentials"}, "values": {"electronic_permittivity": 1.92, "refractive_index": 1.39, "principal_refractive_indices": [1.38, 1.388, 1.388], "birefringence": 0.008, "reflectance_below_the_gap": 0.026, "electronic_polarisability_Å3_per_formula_unit": 8.45, "electronic_permittivity_tensor": [[1.91, -0.01, -0.01], [-0.01, 1.92, 0], [-0.01, 0, 1.92]], "born_charges_e": [{"site": "Ca", "mean": 2.63, "tensor": [[2.62, 0.01, 0.02], [-0.04, 2.64, 0], [-0.04, -0.01, 2.64]]}, {"site": "Nb", "mean": 4.36, "tensor": [[4.19, -0.21, -0.15], [-0.17, 4.41, -0.08], [-0.1, -0.07, 4.47]]}, {"site": "F1", "mean": -1.16, "tensor": [[-1.44, 0.56, -0.69], [0.52, -0.87, 0.4], [-0.68, 0.43, -1.18]]}, {"site": "F2", "mean": -1.16, "tensor": [[-1.42, -0.47, 0.75], [-0.47, -0.91, 0.44], [0.71, 0.42, -1.17]]}, {"site": "F3", "mean": -1.17, "tensor": [[-0.55, 0.02, 0.01], [0.06, -1.75, -0.8], [0.04, -0.8, -1.2]]}]}, "ground_state": {"method": "r²SCAN", "program": "dft", "energy_above_hull_meV_per_atom": 28, "magnetic_order": "ferromagnetic", "kind_of_order_is_decided_in_this_method": false}, "notes_on_the_results": {"notes": ["Where the gap without exact exchange is narrow or closed, as it is here, HSE06's electronic permittivity can be far off.", "The remaining notes are on the crystal's structure and ground state.", "The crystal's relaxation began in space group R-3 with 8 atoms in the primitive cell, and didn't keep that symmetry.", "The magnetic order is undecided, since the lowest states are too close to rank with confidence.", "The gap depends on the order: in r²SCAN and on the same k-points, another state, with opposed spins and no net moment, has a gap that is 0.05 eV wider.", "Without a U, the gap in r²SCAN of a compound with moments on an open d shell can be several times too narrow."]}, "run_times": {"this_property": ["HSE06 single point (8 atoms, 60 k-points, spin-polarised): 16 s on 16 vCPUs (AMD EPYC).", "HSE06 DFPT permittivity and Born charges with their ground state (8 atoms, 60 k-points, further k-points of its own for the field's response, spin-polarised): 4.5 min on 32 vCPUs (Intel Xeon).", "Together these used 2.4 vCPU-hours."]}}